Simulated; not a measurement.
{"formula": "Y4GaSn", "space_group": "C2/c", "property": "Bader charges", "method": {"name": "r²SCAN, with Bader's analysis of the density", "program": "our DFT code", "known_error": "In our tests on over 100 crystals, our DFT code's and VASP's mean charges of an element differed by 0.01 e in the median, and by about 0.3 e at most, in perchlorates, where our DFT code's match a calculation with all the electrons."}, "notes": ["A Bader charge is not an oxidation state: in a salt it's usually smaller, and in an alloy it also counts how the atoms share the space.", "Our own script averages the atoms' charges, and gives any maximum of the density on a bond between two like atoms of a non-metal or metalloid to those atoms.", "Electrons between the atoms, as in an electride, count as an atom's unless the density has a maximum there.", "The values leave out spin–orbit coupling.", "The remaining notes are on the crystal's structure and ground state.", "r²SCAN can give a metal moments that are too large, or that the real one lacks, and can choose the wrong order."], "values": {"mean_charges_e": {"Y": 1.17, "Ga": -2.23, "Sn": -2.43}, "mean_basin_volumes_Å3": {"Y": 23.0, "Ga": 33.5, "Sn": 45.9}}, "structure": {"cell": {"a": 9.006, "b": 13.635, "c": 6.228, "beta": 116.33}, "sites": [["Y", "8f", 0.1148, 0.1799, 0.0738], ["Y", "8f", 0.2057, 0.425, 0.3157], ["Ga", "4e", 0, 1.0013, 0.25], ["Sn", "4e", 0, 0.6231, 0.25]], "relaxed_in": "r²SCAN", "starting_structure": "a calculated one from the Alexandria database"}, "ground_state": {"method": "r²SCAN", "program": "our DFT code", "energy_above_hull_meV_per_atom": 87, "magnetic_order": "ferromagnetic"}, "run_times": {"this_property": ["Our DFT code, r²SCAN single point with Bader charges, 2 runs (12 atoms, 288 k-points, spin-polarised): 41 to 86 s each on 16 vCPUs (AMD EPYC)."]}}